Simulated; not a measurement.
{"formula": "K2Np2O7", "space_group": "Imma", "property": "effective masses", "method": {"name": "r²SCAN without spin–orbit coupling or phonons, as the bare bands' conductivity masses, averaged over each edge's carriers at 300 K", "program": "The DFT code and BoltzTraP2 26.3.1"}, "notes": ["A carrier's mass is the harmonic mean over directions.", "The distance to the next band is the least at one k-point, among the states within 0.1 eV of the edge.", "A density-of-states mass is that of one band with both spins which would hold as many carriers.", "The moments are held in their order, which a real crystal may have lost at 300 K. Another order, even of nearly the same energy, can halve or double a heavy mass.", "Values are capped at 50 mₑ. A heavier mass is only rough, and the interpolation's noise can make it far too light.", "In reality an actinide's 5f bands are much changed by spin–orbit coupling and by correlation, which are left out, so the figures for any edge that is made of them are only a rough guide.", "Coordinates of k are in the reciprocal axes of the conventional cell.", "The remaining notes are on the crystal's structure and ground state.", "A partly filled 5f shell has several states in r²SCAN, and a calculation can end in one that is up to 0.1 eV per atom above the lowest, with another gap and another ranking of the magnetic orders.", "The ground state's moments on neptunium are the spins alone, without the orbital moments that spin–orbit coupling brings. The real moments on neptunium, and their order, may be quite different, or they may vanish.", "r²SCAN puts the filled 5f levels of neptunium too high and the empty ones too low, so the real gap may be much wider than r²SCAN's, as it was by 1.5 to 2 eV in our tests of three dioxides.", "With spin–orbit coupling a gap in r²SCAN is usually too narrow, so it needn't be nearer the real one than the gap without.", "r²SCAN can choose the wrong magnetic order, or give one to a crystal that really has none."], "caution": "Some of these results are doubtful; see the notes after them.", "values": {"electron_mass_mₑ": 3.5, "electron_masses_by_direction_mₑ": {"along b": 2.5, "along a": 3.8, "along c": 5.3}, "electron_density_of_states_mass_mₑ": 2.2, "effective_density_of_conduction_states_at_300_K_per_cm3": 8.1e+19, "conduction_bottom_at": "Γ", "distance_to_the_next_conduction_band_of_its_spin_eV": 0.02, "distance_to_the_conduction_bottom_of_the_other_spin_eV": 0.09, "hole_mass_mₑ": "over 50", "hole_masses_by_direction_mₑ": {"along b": "over 50", "along a": "over 50", "along c": "over 50"}, "hole_density_of_states_mass_mₑ": 23, "effective_density_of_valence_states_at_300_K_per_cm3": 2.8e+21, "valence_top_at": "zone-boundary point k = (0, 1, 0)", "distance_to_the_next_valence_band_of_its_spin_eV": 0.0, "distance_to_the_valence_top_of_the_other_spin_eV": 0.14}, "structure": {"cell": {"a": 8.057, "b": 11.074, "c": 8.157}, "sites": [["K", "4a", 0, 0, 0], ["K", "4c", 0.25, 0.25, 0.25], ["Np", "4b", 0, 0, 0.5], ["Np", "4d", 0.25, 0.25, 0.75], ["O", "4e", 0, 0.25, 0.8305], ["O", "8h", 0, 0.0806, 0.3026], ["O", "16j", 0.2013, 0.1215, 0.5786]], "relaxed_in": "r²SCAN", "starting_structure": "a calculated one from the Alexandria database"}, "ground_state": {"method": "r²SCAN", "program": "dft", "energy_above_hull_meV_per_atom": 0, "magnetic_order": "ferrimagnetic"}, "notes_on_the_results": {"notes": ["Holes, whose edge lies at the zone-boundary point k = (0, 1, 0): 200 mₑ along b, 1100 along a and 1900 along c, with a harmonic mean of 470. Their density-of-states mass, that of one band with both spins which would hold as many carriers as all their valleys do, is 23.4 mₑ. At the edge's own wavevector, the next band of its spin lies 0.02 eV lower. Among the states within 0.1 eV of the edge, that vertical distance falls to zero. The other spin's edge lies about 0.14 eV lower.", "HSE06 puts the conduction bottom at zone-boundary point k = (0, 0.5, 0.5), so the electrons' masses may differ from these.", "HSE06 puts the valence top at Γ, so the holes' masses may differ from these.", "The gap of these bands, 1.48 eV, is well under HSE06's, 3.48, so their edges may be other states than the real ones, or have other shapes."], "on_the_method": {"known_error": "We have no test on magnets or on bands as narrow as its electrons' and holes', whose masses depend strongly on the functional, and whose real carriers often hop as small polarons."}}, "run_times": {"this_property": ["r²SCAN single point with band energies, 5 runs (22 atoms, 128 k-points, spin-polarised): from 37 s (bands at 30 k-points) to 2.7 min (bands at 320 k-points) on 16 vCPUs (Intel Xeon), summing to 7.9 min.", "BoltzTraP2, band interpolation and Boltzmann transport (22 atoms, 16 bands, 219 irreducible k-points): 5 s on 4 vCPUs (AMD EPYC).", "Together these used 2.1 vCPU-hours."]}}